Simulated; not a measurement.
{"formula": "LaRh2B2C", "space_group": "I4/mmm", "property": "Bader charges", "method": {"name": "r²SCAN, with Bader's analysis of the density", "program": "our DFT code", "known_error": "In our tests on over 100 crystals, our DFT code's and VASP's mean charges of an element differed by 0.01 e in the median, and by about 0.3 e at most, in perchlorates, where our DFT code's match a calculation with all the electrons."}, "notes": ["A Bader charge is not an oxidation state: in a salt it's usually smaller, and in an alloy it also counts how the atoms share the space.", "Our own script averages the atoms' charges, and gives any maximum of the density on a bond between two like atoms of a non-metal or metalloid to those atoms.", "Electrons between the atoms, as in an electride, count as an atom's unless the density has a maximum there."], "structure": {"cell": {"a": 3.885, "c": 10.307}, "sites": [["La", "2a", 0, 0, 0], ["Rh", "4d", 0, 0.5, 0.25], ["B", "4e", 0, 0, 0.3544], ["C", "2b", 0, 0, 0.5]], "relaxed_in": "r²SCAN", "starting_structure": "a calculated one from the Materials Project"}, "values": {"mean_charges_e": {"La": 1.73, "Rh": -0.44, "B": 0.74, "C": -2.34}, "mean_basin_volumes_Å3": {"La": 18.7, "Rh": 16.5, "B": 5.7, "C": 14.6}}, "ground_state": {"method": "r²SCAN", "program": "our DFT code", "energy_above_hull_meV_per_atom": 0, "magnetic_order": "none"}, "run_times": {"this_property": ["Our DFT code, r²SCAN single point with Bader charges (6 atoms, 1,125 k-points): 11 s on 4 vCPUs (AMD EPYC)."]}}